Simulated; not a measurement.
{"fragment": "Si2H6", "formula": "Si2H6", "covered_by": "acac*, 5 in the cell, or 3.3 a nm²", "abbreviations": {"acac": "acetylacetonate, C5H7O2"}, "face": "NiSi₂(111)", "about": "Part of a network of reactions for the thermal atomic layer deposition of NiSi2 on itself. The slab was cut from the crystal at rev-vdW-DF2's lattice (a = 5.437 Å), and is 10.9 Å thick, with its lowest 50% of atoms held and Si outermost. In rev-vdW-DF2 it had the lowest surface energy of 18 endings of 9 low-index faces that aren't polar, each in its smallest cell, at chemical potentials midway between those of the film's equilibria with its two neighbouring solids. In rev-vdW-DF2's tests of this slab with Cl, CO and an adatom, a finer k-mesh than the energies' moved an energy of adsorption by up to 0.02 eV (2.5%), a wider cell (where the site was the same) by 0.009 eV (1.1%), and more held layers by 0.01 eV (1.2%), where the percentages are of those energies' mean size.", "method": "Plane-wave PAW DFT in our DFT code. rev-vdW-DF2 made the structures and vibrations, from starts that learned potentials proposed, and r²SCAN+rVV10, optB88-vdW and RPBE are single points on those structures. optB88-vdW is close kin to rev-vdW-DF2, so their agreement shows little. RPBE has no dispersion, so it binds large fragments too weakly, to the slab and to each other. A star marks what is adsorbed. Energies are electronic, with no zero-point energy unless they say so. PET-MAD ran with D3 dispersion. The slab is Ni48Si96, with its lowest 72 atoms held, in a cell of 1.54 nm² by 32.5 Å, with a dipole correction. Its k-mesh is 2×2 shifted for structures and 2×2 shifted for energies, which are extrapolated from a Gaussian smearing of 0.2 eV. Each energy had a search for lower electronic states. rev-vdW-DF2's also tested for a magnet, and the other methods have spin only where it found one. In a bond or a structure the slab's atoms are marked (s) and the layer's (l), and z is from the slab's highest atom under the layer alone. Atoms count as bonded within 1.22 times the sum of their covalent radii plus 0.1 Å, and hollows of different stacking aren't told apart. Wavenumbers are with the slab held still, so by the reduced mass the stretch of a bond to one of its atoms is too low, by up to about half where that atom is much the lighter. The layer is held still too, so the stretch of a heavy atom's bond to one of its light atoms can be several times too low. The layer's copies are spectators, and whatever the equation names is added to them. Every structure has that same count, which stay whole on the slab but are arranged anew, and its energy is taken against the layer alone, as its own search arranged it, which needn't be the lowest way. What is added can squeeze the spectators into the rest of a small cell, which can cost more than on a wide face at this coverage. Only a metal atom that is added, bare or in a complex, may bond to spectators, and not if one of its ligands is their like. Any other bond to one counts as another species, and so as another step. Whether such a layer would form, or last at a process's temperature, isn't tested here.", "the_layer_alone_in_rev-vdW-DF2": {"copies_by_their_bonds": {"O to 1 Si (×2)": 3, "C to 1 Si; O to 1 Si (×2)": 1, "O to 1 Si": 1}}, "known_errors": ["Against 9 binding energies of H, O and small molecules on Ru, Rh and Ir, derived from measurements, the mean absolute error was 0.33 eV (29% of the mean size) in rev-vdW-DF2, 0.49 (43%) in r²SCAN+rVV10, 0.33 (29%) in optB88-vdW and 0.29 (25%) in RPBE. In rev-vdW-DF2, all of them were too strong. RPBE's error is mostly that of NH₃ and two alkanes, which it binds too weakly or not at all. In rev-vdW-DF2, 7 differences between them of over 0.2 eV (0.61 on average) were 25% off, and 100% had the right sign. So rev-vdW-DF2 missed our pass mark (0.2 eV and 25%, with differences under 50% off and 85% right in sign). Trends between faces are barely tested. No measured case had a halogen, a precursor or a large ligand, or was on Mo or a compound.", "That check is of clean faces. Among spectators only two values were checked, water's binding among O on Ru and CO's barrier to burning among O on Rh (with 0.44 of a layer, against the measured 0.5), and the mean absolute error was 0.18 eV (20% of the mean size) in rev-vdW-DF2, 0.33 (37%) in r²SCAN+rVV10, 0.18 (21%) in optB88-vdW and 0.27 (30%) in RPBE. These are too few for a pass.", "A lower arrangement may exist. A fragment that is no step's reactant has seldom had such a start.", "Of 161 random states and tops on covered faces, a search twice as long from another seed found one lower by over 0.1 eV for 29 (18%), by 1.12 eV at most, and only a higher one for 25. It found one for 1 of the 2 that had none.", "In 14 random cases with no spin in the narrower cells, VASP's r²SCAN+rVV10 gave the saddles' heights over their two ends within 0.008 eV of this program's on average (1.0% of their mean size), and 0.04 eV at worst."], "search": "The learned potential PET-MAD relaxed 56 starts, and then 64 changes to the lowest. The starts brought the free molecule down onto the layer or into a hole in it, or took its poses from the clean face, so a lower form may lie behind a barrier. Some were set aside, as a spectator broke up (2 starts); it bonded to a spectator (2 starts); two spectators came within bonding distance (1 start). Another learned potential relaxed the lowest again. DFT relaxed 4 of the proposed structures.", "reaction": "Si2H6(g) → Si2H6*", "its_energy_eV": {"covered": {"rev-vdW-DF2": -0.3, "r²SCAN+rVV10": -0.29, "optB88-vdW": -0.45, "RPBE": -0.03, "range": "0.42 eV, 157% of their mean size (0.16 eV without RPBE)", "signs": "too near zero to tell"}, "clean": {"rev-vdW-DF2": -0.36, "r²SCAN+rVV10": -0.35, "optB88-vdW": -0.44, "RPBE": 0.2}}, "rise_from_the_clean_face_eV": {"rev-vdW-DF2": 0.06, "r²SCAN+rVV10": 0.05, "optB88-vdW": -0.01, "RPBE": -0.23, "range": "0.29 eV, of values near zero (0.07 eV without RPBE)", "signs": "differ, but only by RPBE's"}, "in_rev-vdW-DF2": {"bonded": "it lies clear of the slab", "bonded_on_the_clean_face": "no bond to the slab", "bonds_to_the_slab_Å": "none, and the nearest contact is 5.26 Å", "own_bonds_Å": {"Si1–H2": 1.49, "Si1–H3": 1.49, "Si1–H4": 1.5, "Si1–Si5": 2.35, "Si5–H6": 1.49, "Si5–H7": 1.49, "Si5–H8": 1.49}, "bader_charge_e": 0.0, "bader_charges_e": {"Si1": 1.91, "H2": -0.64, "H3": -0.65, "H4": -0.65, "Si5": 1.97, "H6": -0.65, "H7": -0.64, "H8": -0.64}, "work_function_eV": {"the_layer_alone": 3.37, "with_it": 3.5}, "wavenumbers_cm-1": "26 32 42 50 63 118 169 363 373 415 602 606 807 884 903 909 920 922 2133 2144 2151 2153 2161 2176", "to_the_nearest_spectators_Å": ["H8–H(l) 2.33", "H4–H(l) 2.88", "H2–H(l) 3.10"], "structure_Å": "Si1 0.00 0.00 6.39; H2 0.93 0.74 5.48; H3 0.34 0.35 7.80; H4 -1.39 0.47 6.12; Si5 0.13 -2.33 6.09; H6 1.56 -2.76 5.98; H7 -0.49 -3.01 7.26; H8 -0.60 -2.75 4.86; H(l) -2.75 -2.92 4.00; H(l) -3.35 0.04 4.05; H(l) 2.20 3.34 4.37"}, "notes": ["Some of the clean face's values are from a cell of another width."], "run_times": ["a search for a fragment's layers with the learned potential PET-MAD (312 atoms): 13,655 s on 16 vCPUs (AMD EPYC).", "anneals by molecular dynamics, and relaxations with a learned potential, and not DFT (214 atoms): 129 s on one shared H100.", "relaxations with a learned potential, and not DFT, 2 runs (214 to 222 atoms): 2 to 3 s each on one shared H100.", "rev-vdW-DF2 relaxation of a slab in our DFT code, 8 runs (214 to 222 atoms): 627 to 958 s each on 16 vCPUs (AMD EPYC, Intel Xeon).", "rev-vdW-DF2 single point on a slab in our DFT code, with a search for lower electronic states, 3 runs (214 to 222 atoms): 116 to 1,287 s each on 16 vCPUs (AMD EPYC).", "a search for a fragment's poses with the learned potential PET-MAD (152 atoms): 496 s on 16 vCPUs (AMD EPYC).", "a search for a fragment's poses among spectators with the learned potential PET-MAD (222 atoms): 2,953 s on 16 vCPUs (AMD EPYC).", "r²SCAN+rVV10 single point on a slab in our DFT code, with a search for lower electronic states, 2 runs (214 to 222 atoms): 461 to 463 s each on 16 vCPUs (AMD EPYC).", "optB88-vdW single point on a slab in our DFT code, with a search for lower electronic states, 2 runs (214 to 222 atoms): 77 to 136 s each on 16 vCPUs (AMD EPYC, Intel Xeon).", "RPBE single point on a slab in our DFT code, with a search for lower electronic states, 2 runs (214 to 222 atoms): 66 to 82 s each on 16 vCPUs (AMD EPYC).", "rev-vdW-DF2 force constants of an adsorbate by finite differences in our DFT code, 2 runs (222 atoms): 916 to 1,056 s each on 16 vCPUs (AMD EPYC, Intel Xeon)."]}